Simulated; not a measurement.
{"formula": "SrSnO3", "space_group": "C2/m", "property": "effective masses", "method": {"name": "r²SCAN without spin–orbit coupling or phonons, as the bare bands' conductivity masses, averaged over each edge's carriers at 300 K", "program": "The DFT code and BoltzTraP2 26.3.1", "known_error": "In our tests against HSE06 with spin–orbit coupling, r²SCAN's mean masses were 8% off for the electrons of 12 semiconductors and 13% off for the holes of nine, which were mostly too light."}, "notes": ["A carrier's mass is the harmonic mean over directions.", "The distance to the next band is the least at one k-point, among the states within 0.1 eV of the edge.", "Coordinates of k are in the reciprocal axes of the conventional cell.", "The remaining notes are on the crystal's structure and ground state.", "The gap in r²SCAN is typically 20 to 30% too narrow, by our tests."], "structure": {"cell": {"a": 11.281, "b": 3.937, "c": 6.753, "beta": 96.75}, "sites": [["Sr", "4i", 0.1287, 0, 0.3755], ["Sn", "4i", 0.3709, 0, 0.0871], ["O", "4i", 0.1757, 0, 0.9769], ["O", "4i", 0.3407, 0, 0.3733], ["O", "4i", 0.4461, 0, 0.8195]], "relaxed_in": "r²SCAN", "starting_structure": "a calculated one from the Alexandria database"}, "values": {"electron_mass_mₑ": 0.36, "electron_masses_by_direction_mₑ": {"along a": 0.33, "along b": 0.35, "normal to the ab plane": 0.4}, "electron_density_of_states_mass_mₑ": 0.35, "effective_density_of_conduction_states_at_300_K_per_cm3": 5.2e+18, "conduction_bottom_at": "Γ", "distance_to_the_next_conduction_band_eV": 2.68, "hole_mass_mₑ": 2.5, "hole_masses_by_direction_mₑ": {"at 3° from the normal to the ab plane": 1.1, "along b": 6.5, "at 3° from a": 6.7}, "hole_density_of_states_mass_mₑ": 4.8, "effective_density_of_valence_states_at_300_K_per_cm3": 2.6e+20, "valence_top_at": "zone-boundary point k = (0, 0, 0.5)", "distance_to_the_next_valence_band_eV": 0.16}, "ground_state": {"method": "r²SCAN", "program": "dft", "energy_above_hull_meV_per_atom": 124, "magnetic_order": "none"}, "notes_on_the_results": {"notes": ["The remaining notes are on the crystal's structure and ground state.", "The crystal lies 124 meV per atom above another structure of this formula, a measured one (COD 9014162) in space group Pnma."]}, "run_times": {"this_property": ["r²SCAN single point with band energies (10 atoms, 72 k-points, bands at 112 k-points): 26 s on 4 vCPUs (Intel Xeon).", "r²SCAN single point with band energies, 4 runs (10 atoms, 72 k-points): from 5 s (bands at 302 k-points) to 8 s (bands at 320 k-points) on 16 vCPUs, summing to 27 s.", "BoltzTraP2, band interpolation and Boltzmann transport (10 atoms, 5 bands, 635 irreducible k-points): 13 s on 4 vCPUs (AMD EPYC).", "Together these used 9.8 vCPU-minutes."]}}